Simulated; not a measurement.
{"film": "amorphous In–Hf oxide (In:Hf = 5:1)", "defect": "one added H", "series": "Added H atoms in amorphous In–Hf oxide (In:Hf = 5:1), from site to site", "method": "Plane-wave PAW DFT in our DFT code, at the one k-point (¼, ¼, ¼) and at the film's own fixed lattice. r²SCAN found the structures, with the middle of a smooth cutoff at 330 eV in the searches and then at 540 eV. HSE06, DD-PBE0 and HISS are single points at those structures, at 510 eV. DD-PBE0 has 1/ε∞ = 0.243 of exact exchange, by the film's calculated ε∞, and HISS is a double range-separated hybrid. An even number of electrons was relaxed without spin, and then tested for a lower magnetic state in r²SCAN, but in the hybrids only at saddles with a narrow gap. \"HSE06, relaxed\" is no single point, but has each structure converged again in HSE06. At each charge DFT relaxed starting structures about the site, and for a full shell that stayed there a learned potential proposed more. The lowest form at the site was taken, which needn't be the lowest in the cell. Where hops were searched, it then settled, step by step, into any lower minimum that it reaches with its electrons kept, either over less than 0.2 eV or, if that minimum is no hop away, by a way no higher than its lowest hop. Values are for the settled form unless they say otherwise. H was searched throughout one sphere, of radius 3.5 Å about an O, so its forms lie at different places. At +1 it's a hydroxyl. At −1 it was searched as H⁻ on metal, and separately as a hydroxyl beside two electrons that metals trap within 4.2 Å of the H, and a level takes the lower of those in each method unless it says otherwise. That second search mostly began by drawing two metals together as the O between them made way, or by making room for a lone pair on any Sn, Sb or Ge. It had no learned potential, hops or settling, so how fast its form arises is unknown, and charge 0 wasn't started from it. A formation energy has the Fermi level at the conduction edge, counts O from ½O₂ and H from ½H₂ at rest, and has Kumagai and Oba's correction for a charge's images. A level (q/q′) is the Fermi level at which those charges tie. Levels are counted from the same method's conduction edge in the perfect cell, with its atoms at rest, so a negative one is in the gap and a positive one in the band. That edge is at Γ, from a 2×2×2 mesh. Electrons that spread over more than a quarter of the atoms are the band's, and give no value. Atoms' shares and charges, lengths and harmonic wavenumbers are r²SCAN's. A free energy adds the ideal gas and three modes for each atom that comes or goes, and no other change in the film's vibrations or edges. To see whether the glass itself had relaxed, each full shell's form was undone, with any missing O put back in the best of up to 25 holes. A form one hop away wasn't, and may include such a gain. It's the end of one of the lowest few hops, and others may end lower. A metal counts as bonded to O and to H within 2.65 and 2.45 Å for In and 2.75 and 2.45 Å for Hf. A bond to O is broken or made if it passes that by 0.15 Å on both sides. Coordinates are in Å from the O, the vacant site, the H or the middle of two H.", "film's_making": "The film is modelled by 6 cubic and periodic cells of 155 atoms, with no surface and no hydrogen of their own. They're fully oxidised (In at +3, Hf at +4), so no cation dopes them, and they have no carriers. A learned potential cooled each from a melt, at 30 K/ps from 1,900 to 700 K, at no pressure. Its cations began mixed at random, and cells so small can't show whether they would separate. 5 more of this film's cells were dropped for beginning to crystallise. r²SCAN relaxed the cells to zero pressure, though a cube keeps a shear stress, mostly of 1 to 2 GPa, and aged them: it put a vacancy (neutral, and +2) or a proton at each O, or a hydride beside each metal atom, relaxed, undid that and relaxed again, and kept forms that were over 0.04 eV lower with no O–O or metal–metal bond. A wider search can still find lower ones. A sputtered or ALD film isn't made so, and its structure may differ.", "known_errors": "A random sample of defects was repeated, across some tens of amorphous oxides of In or Sn with various other cations. At the same structures, 34 r²SCAN levels differed in VASP by 0.03 eV, and 70 formation energies by 0.05 (root mean squares; 2 and 4% of the gap). From each method's conduction edge, 136 levels lay on average 0.53 eV higher in r²SCAN than in the RPA with G₀W₀'s edge, and 0.38 higher in HSE06 (20 and 14% of G₀W₀'s gap). DD-PBE0's and HISS's differed from the RPA's by 2 and 4% of it (root mean squares), though their gaps are 19 and 23% wider. None of those was a one-electron level, or that of a hydroxyl's own search. At 16 sites in ten oxides with other cations than In, Ga and Zn, about 50% more starts were added to r²SCAN's search for a hydroxyl at −1. Fourteen kept their energy within 0.05 eV. One came out 0.09 eV higher, and one 0.74 lower, which lowers its level by about a third of r²SCAN's gap. The following tests are of the same methods in amorphous In–Ga–Zn oxides. At 34 sites r²SCAN's search was repeated with twice the effort and another seed. Of their 60 forms, 49 kept their energy within 0.05 eV. Seven came out lower, by up to 0.4 eV (about 30% of r²SCAN's gap), and four higher, by up to 0.75. Forms in five compositions were relaxed again in cells eight times as large, in r²SCAN at the lower cutoff and with no new search. Some bare vacancies then gave their electrons to the band, and fell by 0.4 to 1.5 eV (30% of r²SCAN's gap or more), so the small cell can hold forms that a film wouldn't. They were all three neutral ones whose filled level lay within 0.3 eV of the conduction edge, three of 13 from there to 0.7, and seven of nine at +1 within 0.6, but none of 13 deeper forms. With electrons kept at the defect, 39 levels moved by 0.05 eV (root mean square; 4% of that gap), and 81 formation energies by 0.06, but 20 others, in which more than five atoms move over 0.5 Å, by 0.18 (15%). Those tests were made before the hydroxyl was searched at −1. With about twice the starts its energy stayed within 0.05 eV at 17 of 24 sites, fell at six, by up to 0.3 eV (about 25% of r²SCAN's gap), and rose at one, by 0.4. A site then also starts from the whole cell's other minima, which lowered about one in eight, by a median of 0.3 eV and up to 1.2. Others may be missed by as much. In cells eight times as large, 20 forms with two electrons trapped beside one H were relaxed again too. Five of the nine whose filled level lay over r²SCAN's conduction edge or within 0.3 eV of it gave them to the band, but none of 11 deeper ones. With their electrons kept, their levels moved by 0.05 eV (root mean square; 3% of r²SCAN's gap). With the hydroxyl, 13 r²SCAN levels differed in VASP by 0.02 eV (2% of the gap), and 11 lay on average 0.57 eV over the RPA's, HSE06's 0.36 over, DD-PBE0's 0.04 under and HISS's 0.06 over (19, 12, 1 and 2% of G₀W₀'s gap). The correction for images puts its whole charge at the H, which by a model of two point charges lowers its level by about 0.02 eV.", "lab_check": "Nothing that this method gives for defects in this film has been checked against measurements. Against six measured amorphous oxides with Sn or Mg, HSE06's gaps were on average 31% too narrow, and HISS's and DD-PBE0's 12 and 15% off (root mean squares). What follows is of the same method in oxides of In, Ga and Zn alone. We found no measured thermodynamic level or formation energy of this defect in an amorphous film, so those and their trends with composition are unchecked. r²SCAN and HSE06 make H a shallow donor in crystalline ZnO, In₂O₃ and β-Ga₂O₃, as H or muonium is observed to be, while DD-PBE0 and HISS put its (+1/−1) level 0.3 eV under β-Ga₂O₃'s conduction edge. In dense amorphous InGaZnO₄ each method makes the lowest H⁺ stabler than the lowest H⁻ up to the conduction edge, in all eight cells, and in HSE06 no neutral atom was stable at any of 58 sites, as measured carriers and muons imply. A hydroxyl beside two trapped electrons, which was searched after that check, is stabler than the cell's lowest H⁺ at the edge in one of them in DD-PBE0 and HISS, and in none in r²SCAN or HSE06. With no bar set, H⁻'s filled level there (at the 50 or so sites where it stood out from the valence band) was on average 27% shallower in HSE06 than a measured state that grows with H but may be OH's, and 3 to 6% deeper in HISS and DD-PBE0. Five of hydrogen's harmonic wavenumbers in crystalline ZnO and In₂O₃ were 5.3% from measured ones in r²SCAN (root mean square, with the stretches' anharmonicity taken out), which just misses our bar of 5%. HSE06's gap of amorphous InGaZnO₄ is 21% under measured ones, and DD-PBE0's and HISS's are 8 to 9% over.", "cell": {"atoms": "In50 Hf10 O95", "side_Å": 12.62, "film's_density_g/cm³": 7.47}, "site": "cell 2, site 123, an O that was chosen at random, apart from its cell's others", "cell's_gap_eV": {"r²SCAN": 1.61, "HSE06": 2.57, "DD-PBE0": 3.2, "HISS": 3.48, "HSE06, relaxed": 2.61}, "calculated_static_permittivity_in_the_correction": 18.2, "charges": [{"charge": "+1", "starting_structures": "61, of which 18 went to another place or bonding", "hydrogen_is": "a hydroxyl", "hydrogen": [{"nearest_O_Å": 1.014, "next_O_Å": 1.52, "between_those_O_Å": 2.53, "nearest_O's_metals": "In at 2.10 Å (6 O), In at 2.24 Å (6 O), In at 2.36 Å (6 O)", "Bader_charge_e": 0.6}], "from_the_chosen_site_Å": 2.83, "film's_change": {"furthest_move": "In by 1.04 Å", "move_over_0.5_Å": "2 In and 5 O", "bonds_broken": "3 In–O and 2 Hf–O", "bonds_made": "4 In–O and 1 Hf–O"}, "atoms_within_3.5_Å_xyz": "H 0.00 0.00 0.00; O 0.53 0.44 -0.74; O -0.65 -0.85 1.08; In -1.08 0.37 -2.08; Hf 0.65 0.12 2.33; In 2.19 -1.06 -0.79; O 2.29 -0.13 1.16; O 0.60 -2.39 -0.93; O -1.65 2.23 -0.58; O 1.00 2.24 1.55; In -1.25 -2.69 -0.10; In 2.25 1.96 -0.19; O -2.32 -1.23 -1.49; O -1.25 0.90 2.85; In -1.00 2.82 1.48; In -2.56 -0.56 2.09", "H's_wavenumbers_cm⁻¹": [2695, 1379, 991], "formation_energy_eV": {"r²SCAN": -0.6, "HSE06": -0.42, "DD-PBE0": -0.13, "HISS": -0.05, "HSE06, relaxed": -0.36}, "of_which_the_images'_correction_in_r²SCAN_eV": 0.06}, {"charge": "0", "searched_without": "any start from the hydroxyl beside trapped electrons, which with one electron may be a form too, and the lowest", "starting_structures": "2, of which 2 gave electrons to the conduction band", "no_form": "r²SCAN found none here, and the hybrids weren't tried."}, {"charge": "−1", "searched_as": "H⁻ on metal", "starting_structures": "45, of which 15 went to another place or bonding and 10 gave electrons to the conduction band", "hydrogen_is": "H on metal", "hydrogen": [{"nearest_O_Å": 2.431, "its_metals": "In at 1.74 Å (5 O), In at 2.05 Å (5 O)", "Bader_charge_e": -0.4}], "from_the_chosen_site_Å": 2.82, "film's_change": {"furthest_move": "O by 1.19 Å", "move_over_0.5_Å": "12 O and 1 In", "bonds_broken": "8 In–O and 1 Hf–O", "bonds_made": "9 In–O and 3 Hf–O"}, "atoms_within_3.5_Å_xyz": "H 0.00 0.00 0.00; In 0.08 -0.27 1.71; In -0.86 1.36 -1.27; O -1.17 -0.50 -2.07; O 1.85 -1.03 -1.21; O 1.19 1.92 -0.97; O -1.21 -2.05 1.00; O -0.13 1.84 2.04; O -2.29 1.74 0.37; In -1.51 -2.42 -1.04; O 2.14 -0.07 2.30; In 3.00 0.81 -0.89; In 0.66 -1.14 -3.01; Hf 0.81 3.26 0.69; O -2.02 -0.17 2.85", "H's_wavenumbers_cm⁻¹": [1830, 804, 613], "highest_filled_Kohn–Sham_level_with_over_8%_on_H,_where_near_or_over_the_valence_edge_eV": {"r²SCAN": -1.21, "HSE06": -1.99, "DD-PBE0": -2.63, "HISS": -2.78, "HSE06, relaxed": -2.08}, "formation_energy_eV": {"r²SCAN": 1.65, "HSE06": 1.59, "DD-PBE0": 1.29, "HISS": 1.28, "HSE06, relaxed": 1.54}, "of_which_the_images'_correction_in_r²SCAN_eV": 0.07, "a_lower_form_one_hop_away": {"hop": "H moves among the metals", "barrier_in_r²SCAN_eV": 1.11, "formation_energy_eV": {"r²SCAN": 1.31, "HSE06": 1.18, "DD-PBE0": 0.89, "HISS": 0.79, "HSE06, relaxed": 1.16}}}, {"charge": "−1", "searched_as": "a hydroxyl beside two trapped electrons", "starting_structures": "73, of which 36 gave electrons to the conduction band, 18 went to another place or bonding and 5 trapped their charge elsewhere in the film. The structure given was relaxed from a minimum of another search in this cell", "hydrogen_is": "a hydroxyl", "hydrogen": [{"nearest_O_Å": 1.079, "next_O_Å": 1.42, "between_those_O_Å": 2.48, "nearest_O's_metals": "Hf at 2.18 Å (7 O), In at 2.22 Å (4 O), In at 2.28 Å (6 O)", "Bader_charge_e": 0.64}], "trapped_electrons": {"of_the_highest_filled_level": "In with 4 O has 30% (and gains 0.90 e)"}, "from_the_chosen_site_Å": 2.76, "film's_change": {"furthest_move": "In by 2.27 Å", "move_over_0.5_Å": "1 In and 1 O", "bonds_broken": "4 In–O", "bonds_made": "2 In–O"}, "atoms_within_3.5_Å_xyz": "H 0.00 0.00 0.00; O -0.97 0.43 -0.21; O 1.29 -0.58 -0.08; In 1.28 0.57 -2.01; O 1.27 1.20 1.81; O -0.13 -0.88 -2.40; O 0.78 2.45 -1.10; In -2.16 0.79 1.64; Hf -2.16 -0.47 -1.80; O -0.39 -2.78 0.57; In 1.10 -2.59 -0.81; Hf 2.85 0.29 1.01; In -1.36 2.59 -0.81; O -3.26 -0.67 0.17; O 3.14 0.74 -1.13", "H's_wavenumbers_cm⁻¹": [1666, 1306, 1179], "trapped_electrons'_Kohn–Sham_level_eV": {"r²SCAN": -0.08, "HSE06": -0.5, "DD-PBE0": -1.1, "HISS": -0.85, "HSE06, relaxed": -0.77}, "formation_energy_eV": {"r²SCAN": 1.71, "HSE06": 1.54, "DD-PBE0": 1.25, "HISS": 1.47, "HSE06, relaxed": 1.47}, "of_which_the_images'_correction_in_r²SCAN_eV": 0.06, "to_add_for_a_free_energy_eV": {"for its H, against 0.05 bar of H₂": {"100 °C": 0.38}}, "relaxed_at_+1,_in_r²SCAN_at_the_lower_cutoff": {"over_the_form_given_at_+1_eV": 0.37, "film's_furthest_atom_from_its_first_place_Å": 2.27}}], "level_(+1/−1)_from_the_conduction_edge_eV": {"r²SCAN": 1.13, "HSE06": 0.98, "DD-PBE0": 0.69, "HISS": 0.66, "HSE06, relaxed": 0.91}, "that_level_with_each_form_at_−1_eV": {"searched as H⁻ on metal": {"r²SCAN": 1.13, "HSE06": 1.01, "DD-PBE0": 0.71, "HISS": 0.66, "HSE06, relaxed": 0.95}, "searched as a hydroxyl beside two trapped electrons": {"r²SCAN": 1.15, "HSE06": 0.98, "DD-PBE0": 0.69, "HISS": 0.76, "HSE06, relaxed": 0.91}}, "that_level_with_the_lower_forms_one_hop_away_eV": {"r²SCAN": 0.96, "HSE06": 0.8, "DD-PBE0": 0.51, "HISS": 0.42, "HSE06, relaxed": 0.76}, "stable_charge_at_the_conduction_edge,_before_any_hop": {"r²SCAN": "+1", "HSE06": "+1", "DD-PBE0": "+1", "HISS": "+1", "HSE06, relaxed": "+1"}, "those_methods_agree_on_it": true, "notes": ["At charge +1, the film doesn't go back once the defect is undone, but in r²SCAN stays 0.10 eV over where it began.", "In the first form at −1, the film doesn't go back once the defect is undone, but in r²SCAN stays 0.15 eV over where it began.", "In the second form at −1, in r²SCAN, the highest filled level lies over the conduction edge or within 0.3 eV of it, so in a larger cell the band may take its electrons.", "In the second form at −1, a start whose charge was trapped further off, and so doesn't count as this defect's, lay 0.2 eV lower in the search.", "In the second form at −1, the film doesn't go back once the defect is undone, but in r²SCAN stays 1.35 eV over where it began.", "The second search at −1 passed over 1 of its lowest minima, as undoing such a one left the glass itself lower."], "note_on_the_runs": "A run of rough relaxations has up to four, with the time of all and the steps of the longest.", "run_times": ["rough r²SCAN relaxations of a search, in our DFT code, 57 runs (155 to 156 atoms): 47 to 2,698 s each on 4 vCPUs (AMD EPYC, AMD EPYC 9755, Intel Xeon).", "relaxations with a learned potential, and not DFT, 2 runs (156 atoms): 7 to 8 s each on one shared H100.", "r²SCAN relaxation and single point, in our DFT code, 7 runs (155 to 156 atoms): 206 to 1,263 s each on 8 vCPUs (AMD EPYC, Intel Xeon).", "single points in HSE06, DD-PBE0, HISS, with the search for lower states, in our DFT code, 4 runs (155 to 156 atoms): 49 to 78 s each on one H100.", "HSE06 relaxation and single point, in our DFT code, 4 runs (155 to 156 atoms): 27 to 37 s each on one H100.", "r²SCAN force constants by finite differences, in our DFT code, 3 runs (156 atoms): 205 to 684 s each on 8 vCPUs (AMD EPYC, Intel Xeon).", "the molecule H₂ in each method, in our DFT code (2 atoms): 69 s on one H200.", "single points in r²SCAN, HSE06, DD-PBE0, HISS, with the search for lower states, in our DFT code (155 atoms): 124 s on one H100.", "single points in HSE06, with the search for lower states, in our DFT code (155 atoms): 39 s on one H100."]}